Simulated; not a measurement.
{"formula": "Mn5Co24", "space_group": "I-43m", "property": "magnetic moments under pressure", "method": {"name": "r²SCAN, from cells of slightly less and more volume with the shape and atoms relaxed, at 0 K", "program": "dft", "known_error": "In our tests of r²SCAN on three strongly magnetic metals, the net moment's fall with pressure was within 12% of the measured one in two of them, but three times too small in YFe₂, and in 29 crystals whose d ln m/d ln V was 1 or more, another meta-GGA found no magnetic order in half, and typically differed by a factor of two in the rest."}, "notes": ["The remaining notes are on the crystal's structure and ground state.", "r²SCAN puts the magnetic metals Cr, Fe and Co too low in energy beside many of their compounds, so one that has been made can seem unstable, most of all where that element is among its competing phases.", "r²SCAN can give a metal moments that are too large, or that the real one lacks, and can choose the wrong order."], "structure": {"cell": {"a": 8.701}, "sites": [["Mn", "2a", 0, 0, 0], ["Mn", "8c", 0.1852, 0.1852, 0.1852], ["Co", "24g", 0.0917, 0.0917, 0.7171], ["Co", "24g", 0.1404, 0.1404, 0.4638]], "relaxed_in": "r²SCAN", "starting_structure": "a calculated one from the Alexandria database"}, "values": {"log_moment_slope_with_log_volume": 0.51, "hydrostatic_bulk_modulus_GPa": 190}, "ground_state": {"method": "r²SCAN", "program": "dft", "energy_above_hull_meV_per_atom": 17, "magnetic_order": "ferromagnetic"}, "notes_on_the_results": {"notes": ["With 2% less and more volume (steps of 0.02 in ln V), and the shape and atoms relaxed, in the same magnetic order, the pressure changes by +3.98 and −3.64 GPa, which is a bulk modulus of 190 GPa.", "The integral of the spin density's size, which is 2.41 μB per atom, changes by −1.04% when squeezed and by +0.99% when stretched, so d ln m/d ln V is 0.51. The net moment changes by −0.593 and +0.549 μB per formula unit."]}, "run_times": {"this_property": ["r²SCAN relaxation in a fixed cell, 3 runs (29 atoms, 7×7×7 k-mesh, spin-polarised, 3 steps): 54 s to 1.8 min each on 16 vCPUs, summing to 3.9 min."]}}